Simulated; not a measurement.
{"step": "CCCHO* + O* → CCCO* + OH*", "face": "Cu(111)", "about": "Part of a network of reactions for the thermal atomic layer deposition of Cu on itself. The slab was cut from the crystal at rev-vdW-DF2's lattice (a = 3.608 Å), and is 6.2 Å thick, with its lowest 50% of atoms held. In rev-vdW-DF2's tests of this slab with Cl, CO and an adatom, a finer k-mesh than the energies' moved an energy of adsorption by up to 0.02 eV (1.4%), a wider cell (where the site was the same) by 0.03 eV (2.2%), and more held layers by 0.04 eV (3.0%), where the percentages are of those energies' mean size.", "method": "Plane-wave PAW DFT in our DFT code. rev-vdW-DF2 made the structures and vibrations, from starts that learned potentials proposed, and r²SCAN+rVV10, optB88-vdW and RPBE are single points on those structures. optB88-vdW is close kin to rev-vdW-DF2, so their agreement shows little, and RPBE has no dispersion, so it binds large fragments too weakly. A star marks what is adsorbed. Each fragment is alone in its cell on a clean face, where a film that grows is crowded and rough. Energies are electronic, with no zero-point energy unless they say so. The slab is Cu64, with its lowest 32 atoms held, in a cell of 0.90 nm² by 25 Å, with a dipole correction. Its k-mesh is 2×2 shifted for structures and 4×4 shifted for energies, which are extrapolated from a Gaussian smearing of 0.2 eV. Each energy had a search for lower electronic states. rev-vdW-DF2's also tested for a magnet, and the other methods have spin only where it found one. Wavenumbers are with the slab held still, so by the reduced mass the stretch of a bond to one of its atoms is too low, by up to about half where that atom is much the lighter. Reactants and products are each at their lowest found, and apart, from runs that aren't among those timed here. Atoms count as bonded within 1.22 times the sum of their covalent radii plus 0.1 Å, and hollows of different stacking aren't told apart.", "search": "The learned potential PET-MAD began 18 scans and 40 guesses with the bonds half made, and refined the lowest, which it also tried at 24 other places. Another learned potential climbed from 32 copies of the lowest tops. DFT tried 3 of the lowest paths, and a lower one may exist. Moves between sites and conformers are taken to be faster than the step. One calculator jumped between all these structures, which is the likely cause of any warning on its trajectory's energy.", "known_errors": ["Against 15 barriers of small molecules on Ru, Rh, Ir and NiAl, derived from measurements (three are those of functionals that match molecular beams, one of them RPBE), the mean absolute error was 0.41 eV (46% of the mean size) in rev-vdW-DF2, 0.50 (55%) in r²SCAN+rVV10, 0.35 (39%) in optB88-vdW and 0.16 (18%) in RPBE. On average rev-vdW-DF2 put the 7 from the gas 0.56 eV (77%) too low, the 5 splittings on the surface 0.29 eV (31%) too low and the 3 recombinations 0.28 eV (22%) too high. In rev-vdW-DF2, 29 differences between them of over 0.2 eV (0.87 on average) were 58% off, and 86% had the right sign. So rev-vdW-DF2 missed our pass mark (0.2 eV and 25%, with differences under 50% off and 85% right in sign). RPBE met it. Trends between faces are barely tested. No measured case had a halogen, a precursor or a large ligand, or was on Mo or a silicide.", "A random 162 steps were searched again on PET-MAD alone, about three times as hard and from another seed. In rev-vdW-DF2 its top was over 0.1 eV lower (about 14% of a typical barrier) in 24, and that much higher in 11. Only 10 of the lower ones were converged saddles that lead to the products, and those were at most 0.5 eV lower.", "As a test of the program alone, VASP made r²SCAN+rVV10 single points on the same structures for 1099 steps of smaller fragments without spin. Its barriers differed from our DFT code's by a mean 0.004 eV (0.6% of their mean size), and by at most 0.03."], "outcome": "The top is a saddle that was converged on DFT's forces, with a negative curvature along its mode. DFT relaxations from its two sides gave the structures before and after it. Those could stop at 0.05 eV/Å, so either may be a shelf and no true minimum.", "top_above_the_reactants_eV": {"rev-vdW-DF2": 0.82, "r²SCAN+rVV10": 1.07, "optB88-vdW": 0.85, "RPBE": 0.6, "range": "0.47 eV, 56% of their mean size (0.25 eV without RPBE)"}, "reaction_energy_eV": {"rev-vdW-DF2": -0.31, "r²SCAN+rVV10": -0.13, "optB88-vdW": -0.29, "RPBE": -0.67, "range": "0.54 eV, 154% of their mean size (0.18 eV without RPBE)", "signs": "agree"}, "rates": {"about": "By transition-state theory, at kT/h over the highest in free energy of the top and the two sides, with no tunnelling, diffusion or count of equivalent paths. Where two fragments meet, a constant is per site, and is to be multiplied by both coverages. The adsorbate's atoms vibrate harmonically on a rigid slab, with imaginary modes and those under 50 cm⁻¹ raised to that, which understates the entropy of what is loosely bound.", "°C": [200, 300, 400], "forward": {"rev-vdW-DF2_zero_point_change_to_the_top_eV": -0.15, "rev-vdW-DF2_prefactor_over_the_top_at_300_°C_per_s": "5.8e+12", "log10_rate_constant_per_s": {"rev-vdW-DF2": [5.5, 6.8, 7.8], "r²SCAN+rVV10": [2.9, 4.7, 5.9], "optB88-vdW": [5.3, 6.6, 7.6], "RPBE": [7.9, 8.8, 9.4], "range": [5.0, 4.1, 3.5], "range_without_RPBE": [2.6, 2.1, 1.9]}}, "backward": {"rev-vdW-DF2_zero_point_change_to_the_top_eV": -0.15, "rev-vdW-DF2_prefactor_over_the_top_at_300_°C_per_s": "1.5e+12", "log10_rate_constant_per_s": {"rev-vdW-DF2": [1.6, 3.4, 4.7], "r²SCAN+rVV10": [1.0, 3.0, 4.3], "optB88-vdW": [1.6, 3.4, 4.7], "RPBE": [0.2, 2.3, 3.8], "range": [1.4, 1.1, 0.9], "range_without_RPBE": [0.6, 0.4, 0.4]}}}, "in_rev-vdW-DF2": {"apart": {"CCCHO*": "C to 3 Cu; O to 1 Cu", "O*": "O to 3 Cu", "CCCO*": "C to 3 Cu", "OH*": "O to 3 Cu"}, "along_the_path": {"before": {"eV_against_the_top_on_the_structures_mesh": -0.52, "parting_C3–H4_Å": 1.11, "forming_H4–O6_Å": 2.45, "bonded": "C to 3 Cu; O to 3 Cu"}, "top": {"eV_against_the_top_on_the_structures_mesh": 0.0, "parting_C3–H4_Å": 1.35, "forming_H4–O6_Å": 1.27, "bonded": "C to 3 Cu; O to 3 Cu"}, "after": {"eV_against_the_top_on_the_structures_mesh": -1.14, "parting_C3–H4_Å": 3.96, "forming_H4–O6_Å": 0.97, "bonded": "C to 3 Cu; O to 3 Cu"}}, "at_the_top": {"bonds_to_the_slab_Å": {"C1–Cu(s)": [1.97, 2.01, 2.05], "O6–Cu(s)": [1.94, 1.96, 2.02]}, "own_bonds_Å": {"C1–C2": 1.28, "C2–C3": 1.4, "C3–H4": 1.35, "C3–O5": 1.21}, "bader_charge_e": -1.31, "bader_charges_e": {"C1": -0.36, "C2": -0.24, "C3": 0.89, "H4": 0.37, "O5": -0.99, "O6": -0.99}, "work_function_eV": {"clean": 5.02, "with_it": 5.73}, "d_band_centre_of_the_bonded_atoms_when_clean_eV": -2.44, "largest_move_of_a_slab_atom_Å": 0.15, "wavenumbers_cm-1": "1311i 32 131 157 206 220 281 305 353 368 402 538 616 886 1049 1270 1714 1784", "structure_Å": "C1 0.00 0.00 1.39; C2 0.77 -0.11 2.40; C3 1.95 0.00 3.15; H4 2.88 0.42 2.27; O5 2.29 -0.21 4.29; O6 3.61 0.69 1.27; Cu(s) -1.34 -0.73 0.15; Cu(s) 1.23 -0.82 -0.02; Cu(s) -0.10 1.50 0.05; Cu(s) 5.06 1.49 0.12; Cu(s) 3.78 -0.82 0.04; Cu(s) 2.44 1.54 -0.02"}}, "run_times": ["a search for a fragment's poses with the learned potential PET-MAD (69 atoms): 637 s on 16 vCPUs (Intel Xeon).", "a search for a step's saddles with the learned potential PET-MAD (70 atoms): 909 s on 16 vCPUs (Intel Xeon).", "rev-vdW-DF2 search for a saddle and its ends in our DFT code, with the learned potential PET-MAD choosing the steps (70 atoms): 2,285 s on 16 vCPUs (AMD EPYC).", "rev-vdW-DF2 relaxation of a slab in our DFT code (64 atoms): 33 s on 16 vCPUs (AMD EPYC).", "rev-vdW-DF2 single point on a slab in our DFT code, with a search for lower electronic states, 3 runs (64 to 70 atoms): 22 to 467 s each on 16 vCPUs (AMD EPYC).", "r²SCAN+rVV10 single point on a slab in our DFT code, with a search for lower electronic states, 2 runs (64 to 70 atoms): 210 to 364 s each on 16 vCPUs (AMD EPYC).", "optB88-vdW single point on a slab in our DFT code, with a search for lower electronic states, 2 runs (64 to 70 atoms): 73 to 218 s each on 16 vCPUs (Intel Xeon).", "RPBE single point on a slab in our DFT code, with a search for lower electronic states, 2 runs (64 to 70 atoms): 50 to 117 s each on 16 vCPUs (AMD EPYC, Intel Xeon).", "searches for saddles and their ends with a learned potential, and not DFT (70 atoms): 18 s on one shared H100.", "rev-vdW-DF2 force constants of an adsorbate by finite differences in our DFT code (70 atoms): 1,044 s on 16 vCPUs (Intel Xeon)."]}